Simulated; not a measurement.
{"formula": "La2MgPt4Si3", "space_group": "P-4m2", "property": "surface energy and work function", "of": {"face": "(1 1 2)", "termination": "PtSi, with La2MgPt2Si at 0.62 Å beneath it as cut"}, "method": {"name": "r²SCAN on a slab", "program": "dft", "known_error": "In our r²SCAN tests, work functions were 0.2 eV too low on average and up to 0.7 (37 faces of 16 crystals), and five elements' mean surface energies within 21% of measurement; compounds' are untested."}, "notes": ["The surface stress is rough: in our test on one face of a metal, it went from 0.8 to 1.9 N/m with the mesh and the thickness.", "The cut breaks 11.1 La–Pt (3.26 to 3.31 Å), 8.3 La–Si (3.29 to 3.35 Å), 8.3 Pt–Si (2.49 to 2.57 Å), 2.8 La–Mg (3.35 Å), 2.8 Mg–Pt (2.57 Å), 2.8 Mg–Si (3.04 Å) and 2.8 Pt–Pt (3.04 Å) bonds per nm², for the two new faces together.", "The slab is bare and stoichiometric. A learned potential (PET-OMat) chose its cut and starting positions, from which r²SCAN relaxed it. A reconstruction may have been missed, and no other thickness was tried.", "The values leave out spin–orbit coupling."], "values": {"surface_energy_J_per_m2": 1.1, "work_function_eV": 3.59, "tensile_surface_stress_averaged_over_directions_N_per_m": 0.9, "outer_atoms_move_out_from_slab_middle_A": {"Pt": -0.28, "Si": -0.28}}, "structure": {"cell": {"a": 4.303, "c": 10.158}, "sites": [["La", "2g", 0, 0.5, 0.2522], ["Mg", "1a", 0, 0, 0], ["Pt", "1c", 0.5, 0.5, 0.5], ["Pt", "1d", 0, 0, 0.5], ["Pt", "2g", 0, 0.5, 0.8625], ["Si", "1b", 0.5, 0.5, 0], ["Si", "2g", 0, 0.5, 0.6242]], "relaxed_in": "r²SCAN", "starting_structure": "a calculated one from the Alexandria database", "slab": {"atoms": 40, "thickness_A": 10.4, "surface_cell": {"a": 6.09, "b": 11.84, "gamma": 90.0}}}, "ground_state": {"method": "r²SCAN", "program": "dft", "energy_above_hull_meV_per_atom": 14, "magnetic_order": "none"}, "run_times": {"this_property": ["The learned potential PET-OMat, first guess at the structure, which DFT may not use (10 atoms): 7 s on 4 vCPUs (AMD EPYC).", "The learned potential PET-OMat, screening and relaxations of candidate slabs, 3 runs (at most 112 atoms): from 27 s (1 face) to 4.8 min (13 faces) on 16 vCPUs, summing to 6.4 min.", "r²SCAN relaxation in a fixed cell, 4 runs (cell with vacuum): from 20 s (20 atoms, 81 k-points, 4 steps) to 2.9 min (30 atoms, 36 k-points, 6 steps) on 16 vCPUs, summing to 6.4 min.", "r²SCAN single point, 8 runs: from 12 s (10 atoms, 1,183 k-points) to 68 s (40 atoms, 45 k-points, cell with vacuum) on 16 vCPUs (AMD EPYC), summing to 6.0 min.", "Together these used 5.0 vCPU-hours.", "These runs were for 4 cuts of its faces together."]}}